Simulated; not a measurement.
{"formula": "LaYSi", "space_group": "P4/nmm", "property": "magnetic ground state among collinear orders", "method": {"name": "r²SCAN", "program": "dft", "known_error": "On metals with no moment on V to Ni or in an f shell in our tests, it told rightly whether a magnet has a net moment or is an antiferromagnet in 4 of 7, gave moments to 7 of 18 that have no magnetic order, and made weak magnets' moments several times too large. Its competing phases and elements may have used any of our builds. Put on one zero, their energies agreed within 0.13 meV per atom in nine of ten, but about one magnetic run in fifty ended in another state."}, "notes": ["The moments are spins alone, and a site's is that within a sphere whose radius is about 0.4 of its atom's shortest bond.", "The polarisation is averaged over about 0.1 eV.", "r²SCAN can give a metal moments that are too large, or that the real one lacks, and can choose the wrong order."], "caution": "Some of these results are doubtful; see the notes after them.", "values": {"magnetic_order": "ferromagnetic", "kind_of_order_is_decided_in_this_method": true, "net_moment_μB_per_formula_unit": 1.68, "magnetisation_T": 0.23, "site_moments_μB": {"La": 0.32, "Y": 0.38}, "spin_polarisation_at_fermi_level_percent": 9, "list_of_orders": [{"order": "parallel spins", "energy_meV_per_magnetic_atom": 0}, {"order": "spins opposed in all of the La–La pairs at 6.79 Å (no moment on Y)", "energy_meV_per_magnetic_atom": 21}, {"order": "another order (0.1 μB on La)", "energy_meV_per_magnetic_atom": 33}]}, "structure": {"origin_choice": 2, "cell": {"a": 4.552, "c": 8.198}, "sites": [["La", "2c", 0.25, 0.25, 0.3647], ["Y", "2a", 0.75, 0.25, 0], ["Si", "2c", 0.25, 0.25, 0.7564]], "relaxed_in": "r²SCAN", "starting_structure": "a calculated one from the Alexandria database"}, "ground_state": {"method": "r²SCAN", "program": "dft", "energy_above_hull_meV_per_atom": 47}, "notes_on_the_results": {"notes": ["By their coarse meshes of k-points, the list's energies can be several meV off.", "Another structure of this formula, one built by analogy with a form of LaScSi, in space group I4/mmm, lies 12 meV per atom below the crystal.", "This is the lowest state found from 13 collinear starts. The list's distances and energies, per La or Y atom, are from rougher runs with fewer k-points, on the structure relaxed from parallel spins. With the two compared states relaxed and with the full k-points, the best other state lies 19.7 meV per La or Y atom higher. The list leaves out further states, from +50 up."]}}